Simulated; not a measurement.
{"formula": "KTl3F6", "space_group": "I4/m", "property": "relaxed structure and formation energy", "method": {"name": "r²SCAN", "program": "our DFT code", "known_error": "On oxides and halides in our tests, it missed measured formation enthalpies by 0.07 eV per atom and volumes by 1% on average. Its competing phases and elements may have used any of our builds. Put on one zero, their energies agreed within 0.13 meV per atom in nine of ten, but about one magnetic run in fifty ended in another state."}, "notes": ["A learned potential took the relaxation's first steps, and DFT finished it. No distortion of lower symmetry was looked for, except any that an order of spins or orbitals brings, so the crystal may be unstable against one.", "The values with spin–orbit coupling rest on a further run, with no atom moved. All the others leave it out. In our tests on six compounds, our DFT code and VASP differed by 0.01 eV per atom on average in the coupling's effect on the formation energy.", "The hull is built from a list of measured and predicted phases of these elements, in the same method. Most of those were relaxed by a learned potential and then loosely by DFT, which in a few left the potential's cell as it was.", "Without spin–orbit coupling, which lowers free atoms of Tl, Pb, Bi and Po, the cohesive energy is too high.", "A label such as Tl1 counts that element's sites, in the structure's order.", "The formation energy is relative to bcc K, hcp Tl and F₂ molecules.", "The gap of a halide in r²SCAN is typically 25 to 35% too narrow, by our tests."], "values": {"formation_energy_eV_per_atom": -2.201, "energy_above_hull_meV_per_atom": 17, "cohesive_energy_eV_per_atom": 3.44, "band_gap_eV": 3.68, "gap_is_direct": true, "least_direct_gap_eV": 3.68, "density_g_per_cm3": 6.65, "volume_Å3_per_atom": 19.14, "magnetic_order": "none", "formation_energy_with_spin_orbit_eV_per_atom": -2.148, "band_gap_with_spin_orbit_eV": 3.61, "least_direct_gap_with_spin_orbit_eV": 3.61, "dimensions_of_bonding": 3, "is_polar": false, "nearest_neighbours_Å": {"Tl–F": 2.17, "K–F": 2.53}, "neighbours": {"K": "6 F (2 at 2.53 and 4 at 2.57 Å) [KF₆ octahedron]", "Tl1": "6 F at 2.17 Å [TlF₆ octahedron]", "Tl2": "8 F (4 at 2.82 and 4 at 3.20 Å) [4 more F at 3.80 Å]", "F1": "5 Tl (1 at 2.17 and 4 at 3.20 Å) and 1 K at 2.53 Å", "F2": "3 Tl (1 at 2.17 and 2 at 2.82 Å) and 1 K at 2.57 Å"}, "shortest_distances_of_other_pairs_Å": {"K–Tl": 3.96, "Tl–Tl": 3.96}, "lowest_mixture_of_other_formulas": [{"formula": "Tl3F5", "space_group": "Pnma", "share_of_atoms": 0.4, "formation_energy_eV_per_atom": -2.007, "structure_is_from": "Alexandria"}, {"formula": "K2TlF5", "space_group": "Pnma", "share_of_atoms": 0.4, "formation_energy_eV_per_atom": -2.596, "structure_is_from": "Alexandria"}, {"formula": "TlF", "space_group": "Pbcm", "share_of_atoms": 0.2, "formation_energy_eV_per_atom": -1.882, "structure_is_from": "the Materials Project"}], "energy_above_that_mixture_meV_per_atom": 17}, "structure": {"cell": {"a": 6.38, "c": 9.404}, "sites": [["K", "2a", 0, 0, 0], ["Tl", "2b", 0, 0, 0.5], ["Tl", "4d", 0, 0.5, 0.25], ["F", "4e", 0, 0, 0.2693], ["F", "8h", 0.1932, 0.353, 0]], "relaxed_in": "r²SCAN", "before_relaxation": {"source": "a calculated one from the Open Quantum Materials Database", "space_group": "I4/m", "cell": {"a": 6.192, "c": 9.176}, "sites": [["K", "2a", 0, 0, 0], ["Tl", "2b", 0, 0, 0.5], ["Tl", "4d", 0, 0.5, 0.25], ["F", "4e", 0, 0, 0.2644], ["F", "8h", 0.1842, 0.3513, 0]]}}, "notes_on_the_results": {"notes": ["Through its 6 F, Tl1 shares edges with 8 Tl. Through its 8 F, Tl2 shares edges with 10 Tl, and corners with 4 Tl. That count leaves out K.", "Another structure of this formula, one from Alexandria in space group P2_1/c, lies 10 meV per atom below the crystal. That structure has a formation energy of −2.211 eV per atom and 19.4 Å³ per atom, and is listed with 20 atoms in its primitive cell. On its own mesh of k-points, that structure's gap is 3.5 eV in r²SCAN.", "No moments survive from a start with parallel spins.", "The band gap is direct, at the zone-boundary point k = (0.5, 0.5, 0). Here k is in the reciprocal axes of the conventional cell."]}, "run_times": {"relaxation_and_ground_state": ["The learned potential PET-MAD, first guess at the structure, which DFT may not use (10 atoms): 13 s on 4 vCPUs (AMD EPYC).", "Our DFT code, r²SCAN single point, 2 runs (10 atoms): 5 s (3×3×3 k-mesh) and 10 s (4×4×4 k-mesh, spin-polarised) on 4 vCPUs (Intel Xeon).", "Our DFT code, r²SCAN relaxation (10 atoms, 4×4×4 k-mesh, 6 steps): 9 s on 4 vCPUs (Intel Xeon).", "Our DFT code, r²SCAN relaxation (10 atoms, 6×6×6 k-mesh, 2 steps): 7 s on 16 vCPUs (Intel Xeon).", "Our DFT code, r²SCAN single point with band energies, 3 runs (10 atoms, 4×4×4 k-mesh): from 8 s (bands at 15 k-points) to 12 s (bands at 62 k-points) on 4 vCPUs (Intel Xeon), summing to 29 s.", "Our DFT code, r²SCAN+SOC single point with band energies (10 atoms, 3×3×3 k-mesh, bands at 9 k-points): 11 s on 4 vCPUs (Intel Xeon).", "Together these used 7.0 vCPU-minutes."]}}